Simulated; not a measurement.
{"formula": "TiS2", "space_group": "R-3m", "property": "electric field gradients and quadrupole couplings", "method": {"name": "r²SCAN+rVV10", "program": "dft", "known_error": "In our tests on 74 crystals, 83 quadrupole couplings of various elements lay typically 10% from the measured ones, and within 25% four times in five, though small ones can be far off."}, "notes": ["The gradients are for atoms at rest. Vzz is the tensor's principal value of largest size. A coupling is the size of eQVzz/h, for the isotope's tabulated quadrupole moment Q (Stone, IAEA, INDC(NDS)-0833, 2021). A site's number counts its element's sites in the structure's order.", "The remaining notes are on the crystal's structure and ground state.", "A crystal with this formula and space group has been made, but this one began from another, predicted structure, and needn't have the same arrangement of atoms."], "caution": "The crystal's structure or ground state is in some doubt; see the notes after the results.", "values": {"sites": {"Ti": {"Vzz_1e21_V_per_m2": -1.72, "asymmetry": 0.0, "Vzz_axis": "along c", "isotope": "49Ti", "quadrupole_coupling_size_MHz": 10.3, "highest_NQR_line_MHz": 2.21}, "S1": {"Vzz_1e21_V_per_m2": -1.49, "asymmetry": 0.0, "isotope": "33S", "quadrupole_coupling_size_MHz": 2.49, "highest_NQR_line_MHz": 1.25}, "S2": {"Vzz_1e21_V_per_m2": -1.15, "asymmetry": 0.0, "isotope": "33S", "quadrupole_coupling_size_MHz": 1.93, "highest_NQR_line_MHz": 0.966}}}, "structure": {"cell": {"a": 3.411, "c": 35.03}, "sites": [["Ti", "6c", 0, 0, 0.0819], ["S", "6c", 0, 0, 0.2112], ["S", "6c", 0, 0, 0.3752]], "relaxed_in": "r²SCAN+rVV10", "starting_structure": "a calculated one from the Alexandria database"}, "ground_state": {"method": "r²SCAN+rVV10", "program": "dft", "energy_above_hull_meV_per_atom": 5, "magnetic_order": "none"}, "notes_on_the_results": {"notes": ["The remaining notes are on the crystal's structure and ground state.", "The crystal lies 5 meV per atom above another structure of this formula, one from the Materials Project in space group P-3m1.", "In r²SCAN+rVV10, a gap as narrow as this crystal's is often half the real one, or less."]}, "run_times": {"this_property": ["r²SCAN+rVV10 single point with electric field gradients (6 atoms, 432 k-points): 10 s on 4 vCPUs (AMD EPYC)."]}}